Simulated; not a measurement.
{"formula": "CaScF5", "space_group": "C2/c", "property": "relaxed structure and formation energy", "method": {"name": "r²SCAN", "program": "dft", "known_error": "On oxides and halides in our tests, it missed measured formation enthalpies by 0.07 eV per atom and volumes by 1% on average. Its competing phases and elements may have used any of our builds. Put on one zero, their energies agreed within 0.13 meV per atom in nine of ten, but about one magnetic run in fifty ended in another state."}, "notes": ["The hull is built from a list of measured and predicted phases of these elements, in the same method. Most of those were relaxed by a learned potential and then loosely by DFT, which in a few left the potential's cell as it was.", "In our tests the cohesive energies of 22 transition metals missed by 0.4 eV per atom on average, and a compound carries its elements' errors in proportion.", "A label such as F1 counts that element's sites, in the structure's order.", "The formation energy is relative to fcc Ca, hcp Sc (ferromagnetic in r²SCAN, unlike the real metal; the moments lower that metal by about 40 meV per Sc atom) and F₂ molecules.", "Our list of phases has no other structure of this formula, so none was compared.", "The gap of a halide in r²SCAN is typically 25 to 35% too narrow, by our tests."], "caution": "Some of these results are doubtful; see the notes after them.", "values": {"formation_energy_eV_per_atom": -4.216, "energy_above_hull_meV_per_atom": 35, "cohesive_energy_eV_per_atom": 5.72, "band_gap_eV": 7.22, "gap_is_direct": true, "least_direct_gap_eV": 7.22, "density_g_per_cm3": 2.77, "volume_Å3_per_atom": 15.44, "magnetic_order": "none", "dimensions_of_bonding": 3, "is_polar": false, "nearest_neighbours_Å": {"Sc–F": 1.97, "Ca–F": 2.2}, "neighbours": {"Ca": "7 F at 2.20 to 2.49 Å [distorted CaF₇ pentagonal bipyramid]", "Sc": "6 F (2 at 1.97, 2 at 2.02 and 2 at 2.04 Å) [ScF₆ octahedron, angles 82 to 98°]", "F1": "2 Sc at 2.04 Å (146° apart) and 1 Ca at 2.44 Å", "F2": "1 Sc at 2.02 Å and 2 Ca at 2.30 and 2.49 Å", "F3": "1 Sc at 1.97 Å and 1 Ca at 2.20 Å"}, "shortest_distances_of_other_pairs_Å": {"Ca–Sc": 3.62, "Sc–Sc": 3.91, "Ca–Ca": 3.95}, "lowest_mixture_of_other_formulas": [{"formula": "ScF3", "space_group": "Pm-3m", "share_of_atoms": 0.571, "formation_energy_eV_per_atom": -4.256, "structure_is_from": "the Materials Project"}, {"formula": "CaF2", "space_group": "Fm-3m", "share_of_atoms": 0.429, "formation_energy_eV_per_atom": -4.245, "structure_is_from": "the Materials Project"}], "energy_above_that_mixture_meV_per_atom": 35}, "structure": {"cell": {"a": 9.205, "b": 6.637, "c": 7.815, "beta": 115.12}, "sites": [["Ca", "4e", 0, 0.4584, 0.25], ["Sc", "4a", 0, 0, 0], ["F", "4e", 0, 0.0908, 0.25], ["F", "8f", 0.0127, 0.3007, 0.9672], ["F", "8f", 0.236, 0.0248, 0.6226]], "relaxed_in": "r²SCAN", "before_relaxation": {"source": "a calculated one from the Open Quantum Materials Database", "space_group": "C2/c", "cell": {"a": 8.783, "b": 6.342, "c": 7.566, "beta": 115.01}, "sites": [["Ca", "4e", 0, 0.4611, 0.25], ["Sc", "4a", 0, 0, 0], ["F", "4e", 0, 0.0976, 0.25], ["F", "8f", 0.0606, 0.3031, 0.9829], ["F", "8f", 0.2331, 0.0938, 0.6377]]}}, "notes_on_the_results": {"notes": ["DFT reaches this structure both by itself and after a learned potential has taken the relaxation's first steps. No distortion of lower symmetry was looked for, except any that an order of spins or orbitals brings, so the crystal may be unstable against one.", "The crystal's relaxation moved far from the starting structure.", "Through its 7 F, Ca shares edges with 2 Ca and 2 Sc, and corners with 4 Sc. Through its 6 F, Sc shares edges with 2 Ca, and corners with 4 Ca and 2 Sc (Sc–F–Sc 146°).", "No moments survive from a start with parallel spins.", "The band gap is direct, at Γ. The conduction bands are as low at the zone-boundary point k = (0.5, 0.5, 0), to within 0.01 eV. Here k is in the reciprocal axes of the conventional cell."]}, "run_times": {"relaxation_and_ground_state": ["The learned potential PET-MAD, first guess at the structure, which DFT may not use (14 atoms): 23 s on 4 vCPUs (Intel Xeon).", "r²SCAN single point, 3 runs (14 atoms): from 11 s (192 k-points) to 13 s (63 k-points, spin-polarised) on 4 vCPUs, summing to 37 s.", "r²SCAN relaxation (14 atoms, 48 k-points, 4 steps): 8 s on 16 vCPUs (AMD EPYC).", "r²SCAN relaxation (14 atoms, 36 k-points, 6 steps): 11 s on 4 vCPUs (Intel Xeon).", "r²SCAN single point with band energies (14 atoms, 48 k-points, bands at 104 k-points): 6 s on 16 vCPUs (AMD EPYC).", "r²SCAN single point with band energies (14 atoms, 48 k-points, bands at 40 k-points): 15 s on 4 vCPUs (AMD EPYC).", "Together these used 9.5 vCPU-minutes."]}}